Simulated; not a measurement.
{"formula": "C", "crystal": "diamond", "space_group": "Fd-3m", "property": "how much a point defect lowers the lattice thermal conductivity", "of": {"defect": "Mg between the atoms", "charge": -2, "unpaired_electrons": 0, "masses_amu": {"Mg": 24.3}, "1e20_per_cm3_as_percent_of_the_atoms": 0.056}, "series": ["Defects between the atoms in diamond, at a charge of −2, as scatterers of heat", "Mg between the atoms in diamond, at each charge, as a scatterer of heat", "Mg between the atoms in different crystals, at a charge of −2, as a scatterer of heat"], "method": {"programs": "VASP 6.6.1 for the forces, phono3py 4.13 for three-phonon scattering and the Boltzmann equation, FourPhonon 1.3 for four-phonon scattering, and our own scripts for the sum over the three lowest branches, isotope scattering (by Tamura's formula), relaxations, force constants and T-matrix", "steps": ["The defect's spin and starting structure were taken from a separate search of ours in VASP, among several structures.", "It was relaxed in r²SCAN in supercells of 64 and 216 sites, and from r²SCAN's structure in HSE06 and in PBEsol in 64, each at that method's own lattice constants, in a uniform background charge. Since one k-point can distort a defect in the small supercell, r²SCAN relaxed it there with 4 symmetric ones, and the force that one alone then leaves was taken out of the other two methods' relaxations. Its distances and stretching constants are given for the large supercell in r²SCAN, and for the small one in the other two.", "In each of those, force constants were calculated for the guest and its first neighbours, and for any far-moved or spin-bearing atoms and their neighbours, by moves of ±0.02 Å, with symmetry used for equivalent atoms. In r²SCAN's small supercell that was done for the nearest 19 atoms, out to about the second neighbours, and every method takes the outer ones' part from there. HSE06 and PBEsol take the change from the small supercell to the large one from r²SCAN. Further out, to about 7 Å, the change in the force constants comes from the defect's strain and the pure crystal's third-order constants.", "Each phonon's rate of scattering is the T-matrix's, which holds to all orders for one defect in an endless crystal (after Mingo and others, 2010). It's averaged over the defect's orientations, multiplied by the concentration, and added to the phonon's other rates. A rate that is given for a frequency is a weighted mean over the phonons within about 12% of it, each scaled to it as the fourth power (or within about 20% and as the square, for the pure crystal's). So near a sharp resonance it can be far from the rate at that very frequency. Mass and bonds interfere, so their separate parts don't add up to the whole. A resonance here is a frequency at which one scattering channel's phase shift rises through an odd multiple of π/2, where that channel scatters as strongly as it can. It may be sharp or very broad, and is counted only if the shift goes on by at least 0.1π before it falls back. The shifts are found with the crystal's spectrum smoothed over about 0.2% of its highest frequency, so a resonance that needs a sharper feature of that spectrum, such as a flat band's edge, isn't counted. In 200 tests on coarser grids of frequencies and wavevectors, 96% gave the same result within 3%. In the others the lowest resonance moved by up to 60%, or was found on only one grid.", "The pure crystal was relaxed in each method, at 0 K and with no thermal expansion. HSE06's was relaxed in r²SCAN with the hybrid's change in the forces and stress added, as found in a supercell of 64 atoms.", "Its harmonic force constants come from moving each atom by ±0.02 Å, in r²SCAN in a supercell of 216 atoms. HSE06's and PBEsol's are those, plus the method's own difference from r²SCAN in 64 atoms. Each supercell has one k-point, away from Γ, and a cutoff of 420 eV.", "Its third- and fourth-order constants were fitted to the forces in small, randomly shaken supercells, in r²SCAN and in PBEsol. HSE06 has no fit of its own. It takes r²SCAN's, with the third order multiplied by 1.06, the ratio of the two methods' cubic forces in one shaken supercell.", "The conductivity is the lattice's alone, with three-phonon, four-phonon and natural isotope scattering, and is a mean over directions unless one is named. Relaxation times were summed over a mesh of 29,791 wavevectors, except in the three lowest branches, which our own script summed over 6,000 distinct ones that crowd towards Γ. There the three- and four-phonon rates are interpolated, with the three-phonon ones near Γ calculated on meshes two and four times as fine. For longer waves than were calculated, both are taken to fall as the square of the frequency. What the full solution of the Boltzmann equation adds to the relaxation times' result was taken from a mesh of 9,261 wavevectors, and the tunnelling between branches was added."], "known_error": "This method missed our pass mark against measurements at 300 K. For 11 impurities that give few free carriers, r²SCAN's added thermal resistivity is typically off by a factor of 1.6, either way, where the mark was 1.5. The worst three are off by 2.5 to 3, and the conductivity itself typically by 22%. Of 21 pairs of their samples that differ clearly, 15 are in the right order. A twelfth impurity gave no result. No interstitial is in that check. It's much worse for dopants that give free carriers. For five in Si, 3C-SiC and GaN, the measured added resistivity is typically four times r²SCAN's, and can be far more, probably because the carriers' own scattering is left out. So these values aren't those of a crystal with that many free carriers. The change in the force constants is cut off beyond the nearest atoms, in every method alike. Against r²SCAN's own forces for a frozen sound wave, on ten dopants, that put the bonds' part of the scattering off by about 10% in the middle of the acoustic band, and by a typical factor of 1.5 (2.7 at worst) at the lowest frequencies tested, either way. Against published calculations of 12 defects, r²SCAN's added resistivity is within 40% for nine. For three shallow dopants it's about two to four times smaller than theirs, which we haven't explained."}, "results": {"r²SCAN": {"mean_conductivity_at_300_K_without_free_carriers_W_per_m_K": {"pure": 2250, "1e17 per cm³": 2220, "1e18 per cm³": 2000, "1e19 per cm³": 1160, "1e20 per cm³": 404, "1e21 per cm³": 140}, "defects_per_cm3_that_lower_it_by": {"a tenth": 8.9e+17, "half": 1.1e+19}, "with_1e20_defects_per_cm3": {"fall_at_300_K_percent": 82, "added_thermal_resistivity_at_300_K_m_K_per_kW": 2.0, "conductivity_at_300_K_with_part_of_the_scattering_W_per_m_K": {"the change of the bonds alone, as if the guest had no mass": 466}, "other_conductivities_W_per_m_K": {"at 200 K": {"pure": 4770, "with_defects": 779}, "at 400 K": {"pure": 1540, "with_defects": 323}, "at 600 K": {"pure": 964, "with_defects": 280}, "with boundaries that limit free paths to 20 nm, at 300 K": {"pure": 77.9, "with_defects": 52.3}, "with boundaries that limit free paths to 100 nm, at 300 K": {"pure": 314, "with_defects": 113}, "with boundaries that limit free paths to 1000 nm, at 300 K": {"pure": 1220, "with_defects": 190}}, "below_which_half_of_the_heat_is_carried_by_relaxation_times_at_300_K": {"frequency_THz": {"pure": 14}, "free_path_nm": {"pure": 500}}, "mean_scattering_rates_of_phonons_at_300_K_per_ns": {"4 THz": {"by_the_defects": 2.0, "by_their_bonds_alone": 1.5, "in_the_pure_crystal": 4.3}, "6 THz": {"by_the_defects": 21, "by_their_bonds_alone": 9.0, "in_the_pure_crystal": 8.7}, "8 THz": {"by_the_defects": 300, "by_their_bonds_alone": 37, "in_the_pure_crystal": 13}, "12 THz": {"by_the_defects": 250, "by_their_bonds_alone": 240, "in_the_pure_crystal": 19}, "16 THz": {"by_the_defects": 230, "by_their_bonds_alone": 280, "in_the_pure_crystal": 21}, "24 THz": {"by_the_defects": 210, "by_their_bonds_alone": 220, "in_the_pure_crystal": 40}}}, "lowest_resonance": {"frequency_THz": 8.2}, "the_guest's_neighbours": [{"to": "1 C", "distance_Å": 1.81, "stretching_constant_eV_per_Å2": 24.3}, {"to": "1 C", "distance_Å": 1.83, "stretching_constant_eV_per_Å2": 23.5}, {"to": "1 C", "distance_Å": 1.86, "stretching_constant_eV_per_Å2": 20.8}, {"to": "1 C", "distance_Å": 1.92, "stretching_constant_eV_per_Å2": 15.2}, {"to": "1 C", "distance_Å": 2.03, "stretching_constant_eV_per_Å2": 9.1}, {"to": "1 C", "distance_Å": 2.04, "stretching_constant_eV_per_Å2": 8.5}], "principal_stiffnesses_against_moving_that_atom_alone_eV_per_Å2": {"Mg": [23.9, 31.5, 44.3]}}, "HSE06": {"mean_conductivity_at_300_K_without_free_carriers_W_per_m_K": {"pure": 2510, "1e17 per cm³": 2480, "1e18 per cm³": 2220, "1e19 per cm³": 1280, "1e20 per cm³": 447, "1e21 per cm³": 151}, "defects_per_cm3_that_lower_it_by": {"a tenth": 8.4e+17, "half": 1.1e+19}, "with_1e20_defects_per_cm3": {"fall_at_300_K_percent": 82, "added_thermal_resistivity_at_300_K_m_K_per_kW": 1.8, "conductivity_at_300_K_with_part_of_the_scattering_W_per_m_K": {"the change of the bonds alone, as if the guest had no mass": 517}, "other_conductivities_W_per_m_K": {"at 200 K": {"pure": 5440, "with_defects": 849}, "at 400 K": {"pure": 1700, "with_defects": 356}, "at 600 K": {"pure": 1060, "with_defects": 310}, "with boundaries that limit free paths to 20 nm, at 300 K": {"pure": 79.3, "with_defects": 53.9}, "with boundaries that limit free paths to 100 nm, at 300 K": {"pure": 323, "with_defects": 118}, "with boundaries that limit free paths to 1000 nm, at 300 K": {"pure": 1300, "with_defects": 199}}, "below_which_half_of_the_heat_is_carried_by_relaxation_times_at_300_K": {"frequency_THz": {"pure": 14}, "free_path_nm": {"pure": 580}}, "mean_scattering_rates_of_phonons_at_300_K_per_ns": {"4 THz": {"by_the_defects": 2.0, "by_their_bonds_alone": 1.4, "in_the_pure_crystal": 3.3}, "6 THz": {"by_the_defects": 21, "by_their_bonds_alone": 8.8, "in_the_pure_crystal": 6.9}, "8 THz": {"by_the_defects": 310, "by_their_bonds_alone": 37, "in_the_pure_crystal": 11}, "12 THz": {"by_the_defects": 250, "by_their_bonds_alone": 240, "in_the_pure_crystal": 17}, "16 THz": {"by_the_defects": 230, "by_their_bonds_alone": 280, "in_the_pure_crystal": 19}, "24 THz": {"by_the_defects": 210, "by_their_bonds_alone": 210, "in_the_pure_crystal": 38}}}, "lowest_resonance": {"frequency_THz": 8.1}, "the_guest's_neighbours": [{"to": "1 C", "distance_Å": 1.8, "stretching_constant_eV_per_Å2": 25.4}, {"to": "1 C", "distance_Å": 1.82, "stretching_constant_eV_per_Å2": 24.9}, {"to": "1 C", "distance_Å": 1.85, "stretching_constant_eV_per_Å2": 21.9}, {"to": "1 C", "distance_Å": 1.9, "stretching_constant_eV_per_Å2": 16.7}, {"to": "1 C", "distance_Å": 2.02, "stretching_constant_eV_per_Å2": 9.5}, {"to": "1 C", "distance_Å": 2.03, "stretching_constant_eV_per_Å2": 8.6}], "principal_stiffnesses_against_moving_that_atom_alone_eV_per_Å2": {"Mg": [24.3, 31.7, 45.2]}}, "PBEsol": {"mean_conductivity_at_300_K_without_free_carriers_W_per_m_K": {"pure": 2220, "1e17 per cm³": 2190, "1e18 per cm³": 1980, "1e19 per cm³": 1170, "1e20 per cm³": 403, "1e21 per cm³": 136}, "defects_per_cm3_that_lower_it_by": {"a tenth": 9.2e+17, "half": 1.1e+19}, "with_1e20_defects_per_cm3": {"fall_at_300_K_percent": 82, "added_thermal_resistivity_at_300_K_m_K_per_kW": 2.0, "conductivity_at_300_K_with_part_of_the_scattering_W_per_m_K": {"the change of the bonds alone, as if the guest had no mass": 464}, "other_conductivities_W_per_m_K": {"at 200 K": {"pure": 4770, "with_defects": 764}, "at 400 K": {"pure": 1510, "with_defects": 326}, "at 600 K": {"pure": 934, "with_defects": 284}, "with boundaries that limit free paths to 20 nm, at 300 K": {"pure": 79.5, "with_defects": 53.9}, "with boundaries that limit free paths to 100 nm, at 300 K": {"pure": 319, "with_defects": 116}, "with boundaries that limit free paths to 1000 nm, at 300 K": {"pure": 1210, "with_defects": 193}}, "below_which_half_of_the_heat_is_carried_by_relaxation_times_at_300_K": {"frequency_THz": {"pure": 14}, "free_path_nm": {"pure": 490}}, "mean_scattering_rates_of_phonons_at_300_K_per_ns": {"4 THz": {"by_the_defects": 2.4, "by_their_bonds_alone": 1.7, "in_the_pure_crystal": 4.1}, "6 THz": {"by_the_defects": 29, "by_their_bonds_alone": 10, "in_the_pure_crystal": 8.2}, "8 THz": {"by_the_defects": 330, "by_their_bonds_alone": 45, "in_the_pure_crystal": 13}, "12 THz": {"by_the_defects": 220, "by_their_bonds_alone": 270, "in_the_pure_crystal": 19}, "16 THz": {"by_the_defects": 220, "by_their_bonds_alone": 270, "in_the_pure_crystal": 22}, "24 THz": {"by_the_defects": 200, "by_their_bonds_alone": 200, "in_the_pure_crystal": 42}}}, "lowest_resonance": {"frequency_THz": 7.8}, "the_guest's_neighbours": [{"to": "1 C", "distance_Å": 1.81, "stretching_constant_eV_per_Å2": 24.3}, {"to": "1 C", "distance_Å": 1.83, "stretching_constant_eV_per_Å2": 23.6}, {"to": "1 C", "distance_Å": 1.86, "stretching_constant_eV_per_Å2": 20.7}, {"to": "1 C", "distance_Å": 1.91, "stretching_constant_eV_per_Å2": 15.7}, {"to": "1 C", "distance_Å": 2.01, "stretching_constant_eV_per_Å2": 9.7}, {"to": "1 C", "distance_Å": 2.03, "stretching_constant_eV_per_Å2": 8.6}], "principal_stiffnesses_against_moving_that_atom_alone_eV_per_Å2": {"Mg": [22.9, 30.2, 43.5]}}}, "agreement": "At 300 K, 1e20 of these defects per cm³ lower the mean conductivity by 82% in r²SCAN, 82% in HSE06 and 82% in PBEsol. So the methods agree closely on the added resistivity, whose largest value is 1.10 times the smallest. The lowest resonance is at 8.2 THz in r²SCAN, 8.1 THz in HSE06 and 7.8 THz in PBEsol.", "structure": {"host": {"cell_in_Å": {"r²SCAN": {"a": 3.561}, "HSE06": {"a": 3.543}, "PBEsol": {"a": 3.555}}, "sites_in_r²SCAN": [["C", "8a", 0.125, 0.125, 0.125]], "origin_choice": 2, "starting_structure": "a measured one from the Crystallography Open Database"}, "the_guest's_place_in_r²SCAN_as_fractions_of_the_cell": [0.96, 0.273, 0.028], "nearby_atoms_in_r²SCAN_in_Å_from_the_guest_with_x_along_a_and_y_in_the_plane_of_a_and_b": [["Mg", 0.0, 0.0, 0.0], ["C", 0.09, 0.11, 1.81], ["C", -0.45, -1.64, -0.69], ["C", 1.66, 0.51, -0.66], ["C", -1.32, 1.38, 0.23], ["C", 1.25, -0.59, 1.49], ["C", -1.25, -0.61, -1.5], ["C", 0.65, 1.3, -1.48], ["C", -2.12, 0.39, -0.58], ["C", -0.33, 2.18, -0.57], ["C", -0.3, 0.35, -2.34], ["C", 1.29, -1.84, 1.13], ["C", -1.13, -0.59, 2.22], ["C", -1.24, -2.38, 0.31], ["C", 0.66, 1.33, 2.3]]}, "notes": {"on all the methods": ["These values are for this defect alone, spread at random, with no clusters or precipitates. The higher concentrations may be far more than the crystal can dissolve.", "A charged defect comes with free carriers or with other defects that balance its charge, and their own scattering is left out, as is any heat that carriers conduct. For a shallow dopant, the free carriers can scatter more than the dopant does.", "Spin–orbit coupling is left out.", "In r²SCAN, the added resistivity at 1e20 per cm³ changes by 1.1% without the finest mesh of wavevectors, by relaxation times, and by 1.3% if the second neighbours' own force constants come from the strain alone.", "In the small supercell, one k-point leaves a force of up to 0.25 eV/Å in r²SCAN on the structure that was relaxed with several. So the defect feels its periodic images strongly there, and the other methods' differences from r²SCAN are less sure.", "The pure crystal's own force constants and scattering rates were calculated once beforehand, in 65 core-hours, which the runs below leave out.", "VASP prints its BRMIX warning once in a charged cell's first, rough run, since that starts from neutral atoms' density. That one is harmless."]}, "run_times": ["r²SCAN relaxation in VASP (65 atoms): 234 s on 32 vCPUs (AMD EPYC).", "r²SCAN relaxation in VASP, 2 runs (65 to 217 atoms): 37 to 706 s each on 16 vCPUs (Intel Xeon).", "r²SCAN force constants in VASP, 8 runs (65 to 217 atoms): 1,181 to 1,997 s each on 16 vCPUs (AMD EPYC, Intel Xeon).", "the change in the force constants, and the supercell's stability, 4 runs: 1 to 2 s each on 4 vCPUs (AMD EPYC, Intel Xeon).", "the T-matrix, and the Boltzmann equation in phono3py, 3 runs: 285 to 509 s each on 16 vCPUs (AMD EPYC, Intel Xeon).", "the scattering's phase shifts, for any resonances, 3 runs: 77 to 94 s each on 16 vCPUs (AMD EPYC).", "HSE06 relaxation in VASP (65 atoms): 167 s on 16 vCPUs (Intel Xeon).", "HSE06 force constants in VASP (65 atoms): 3,294 s on 16 vCPUs (Intel Xeon).", "PBEsol relaxation in VASP (65 atoms): 42 s on 16 vCPUs (Intel Xeon).", "PBEsol force constants in VASP (65 atoms): 659 s on 16 vCPUs (AMD EPYC)."]}